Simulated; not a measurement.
{"formula": "CaHfS3", "space_group": "Pnma", "property": "point defect", "of": {"defect": "Nb on Hf's site"}, "method": {"name": "DD-RSH-CAM supercell at one k-point, with the atoms held where r²SCAN left them after a search in PBEsol, and corrected for its size", "program": "VASP 6.6.1, with our DFT code for the band gap and the permittivities, and pydefect 0.10.1 for the correction", "known_error": "Seventeen donors' levels were 0.19 eV from measured ones on average, but the six deeper than 0.1 eV were 0.4 off and the worst 1.7."}, "notes": ["Charges from +1 to −3 were calculated, in a supercell of 60 atoms whose images lie 9.6 Å apart. There, at one mean-value k-point, away from Γ, VASP relaxed 20 defect structures with PBEsol, and then, with r²SCAN, the best at each charge that the defect held. A relaxation stops, often at its first step in the second functional, once it is predicted to gain under 4 meV more in the first or 8 meV in the second, and that gain is counted. One that runs out of steps may have up to 50 meV left. The size correction (after Kumagai and Oba) uses a static permittivity of 32 to 34 by axis.", "VASP then ran DD-RSH-CAM on five of the defect's structures and on the perfect cell, with the atoms held. Those are the states that were stable in r²SCAN or might become so, with any other spin that lay lowest in PBEsol but that neither of the two could hold, and the hybrid hasn't tested any other charge. The valence-band top is the perfect cell's highest level, moved by r²SCAN's step from its k-point to the true top, and the gap of 2.6 eV is DD-RSH-CAM's by our DFT code. These values leave out spin–orbit coupling, which narrows the ground state's gap by 0.06 eV. DD-RSH-CAM's share of exact exchange falls from 100% at short range to 13% at long range, which is the inverse of the crystal's electronic permittivity, and is half way between at 0.4 Å. Where a band edge is made of d levels whose shell isn't full, DD-RSH-CAM's gap can be far too wide: by 1 to 3 eV in the monoxides from MnO to NiO (Liu et al., 2020, J. Phys.: Condens. Matter 32, 015502). In our tests it is 0.7 eV too wide in TiO₂, whose shell is empty, and in LiCoO₂, whose cobalt has no moment, it is 6.5 eV where HSE06 gives 4.2.", "Each charge's spin was chosen at a k-point that splits degenerate levels, and in PBEsol unless another came close there, so a higher one may be the true one. Only the nearest neighbours are listed, so longer bonds may be left out.", "The remaining notes are on the crystal's structure and ground state.", "The gap in r²SCAN is typically 20 to 30% too narrow, by our tests."], "caution": "Some of these results are doubtful; see the notes after them.", "values": {"host_band_gap_eV": 2.58, "stable_charges": [1, 0, -1, -2], "transition_levels": [{"charges": "+1/0", "above_valence_band_eV": 1.32, "below_conduction_band_eV": 1.26}, {"charges": "0/-1", "above_valence_band_eV": 1.79, "below_conduction_band_eV": 0.78}, {"charges": "-1/-2", "above_valence_band_eV": 2.35, "below_conduction_band_eV": 0.22}]}, "structure": {"cell": {"a": 6.999, "b": 9.562, "c": 6.533}, "sites": [["Ca", "4c", 0.0908, 0.25, 0.4681], ["Hf", "4a", 0, 0, 0], ["S", "4c", 0.4672, 0.25, 0.622], ["S", "8d", 0.1911, 0.5616, 0.6841]], "relaxed_in": "r²SCAN", "starting_structure": "a calculated one from the Materials Project"}, "ground_state": {"method": "r²SCAN", "program": "our DFT code", "energy_above_hull_meV_per_atom": 30, "magnetic_order": "none"}, "notes_on_the_results": {"notes": ["As the Fermi level rises through the gap, the defect's charge goes from +1 to 0, then −1, then −2. (+1/0) lies 1.32 eV above the valence-band top and 1.26 eV below the conduction-band bottom. (0/−1) lies 1.79 eV above the valence-band top and 0.78 eV below the conduction-band bottom. (−1/−2) lies 2.35 eV above the valence-band top and 0.22 eV below the conduction-band bottom.", "Counting from the valence-band top, the study from r²SCAN's energies, in HSE06's gap of 2.3 eV, has (+1/0) at 1.41 eV; (0/−1) at 1.80 eV; (−1/−2) at 2.19 eV. That puts (+1/0) 0.93 eV, (0/−1) 0.54 eV and (−1/−2) 0.15 eV below HSE06's conduction-band bottom.", "At a charge of +1, it has 6 S at 2.45 to 2.49 Å, where Hf had 6 S at 2.53 Å. At a charge of 0, with one unpaired electron and 89% of the atoms' spin on one Nb, it has 6 S at 2.48 to 2.54 Å, where Hf had 6 S at 2.53 Å. At a charge of −1, with two unpaired electrons and 88% of the atoms' spin on one Nb, it has 6 S at 2.54 to 2.58 Å, where Hf had 6 S at 2.53 Å. At a charge of −2, with three unpaired electrons and 82% of the atoms' spin on one Nb, it has 6 S at 2.57 Å, where Hf had 6 S at 2.53 Å.", "In DD-RSH-CAM some of the charge is in a band at a charge of −3, so that state is left out.", "Where Nb has a partly filled d or f shell, its levels are less sure, since its structures and spins come from semilocal functionals, and a hybrid too can misplace such a shell. That near the conduction-band bottom, and at so high a charge, (−1/−2) may not lie in the gap at all, given the error of the correction for the cell's size."]}, "run_times": {"this_property": ["Our DFT code, r²SCAN DFPT permittivity and Born charges with their ground state (20 atoms, 36 k-points, further k-points of its own for the field's response): 1.8 min on 16 vCPUs (AMD EPYC).", "Our DFT code, RPA@r²SCAN dielectric matrix at one q-point with its ground state (20 atoms, 2 k-points, 1,824 empty bands, 150 eV screening cutoff): 75 s on 16 vCPUs (AMD EPYC).", "Our DFT code, DD-RSH-CAM single point (20 atoms, 24 k-points): 2.2 min on 16 vCPUs (AMD EPYC).", "Our DFT code, DD-RSH-CAM's screened stand-in single point with band energies (20 atoms, 24 k-points, bands at 4 k-points): 3.8 min on 16 vCPUs (AMD EPYC).", "Our DFT code, r²SCAN single point (20 atoms, 24 k-points): 15 s on 4 vCPUs (AMD EPYC).", "Our DFT code, HSE06 single point with band energies (20 atoms, 24 k-points, bands at 4 k-points): 3.3 min on 16 vCPUs (AMD EPYC).", "Our DFT code, r²SCAN single point with band energies (20 atoms, 54 k-points, bands at 4 k-points): 21 s on 4 vCPUs (AMD EPYC).", "Our DFT code, r²SCAN DFPT Γ-point phonons, permittivity and Born charges with their ground state (20 atoms, 36 k-points, further k-points of its own for the field's response): 2.5 min on 16 vCPUs (AMD EPYC).", "pydefect, finite-size charge corrections, 27 runs: 2 to 3 s each on 4 vCPUs (AMD EPYC), summing to 68 s.", "Its runs, timed or not, include those on the perfect crystal, and the semilocal search for the defect's structures."]}}